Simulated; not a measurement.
{"formula": "Ca3Ge3Mo2O12", "space_group": "Ia-3d", "property": "magnetic ground state among collinear orders", "method": {"name": "r²SCAN+U (U = 2.7 eV on Mo)", "program": "dft", "known_error": "On oxides and halides with a U in our tests, it told rightly whether a magnet has a net moment or is an antiferromagnet in 158 of 184, missed measured ordered moments by 0.3 μB on average, and gave an order to 10 of 11 that really have none. Its competing phases and elements may have used any of our builds. Put on one zero, their energies agreed within 0.13 meV per atom in nine of ten, but about one magnetic run in fifty ended in another state."}, "notes": ["The moments are spins alone, and a site's is that within a sphere whose radius is about 0.4 of its atom's shortest bond. That holds only a third to three quarters of a 4d or 5d ion's spin.", "The gap in r²SCAN+U may be too narrow, but a U on Mo or W can also open a gap in a crystal that is really a metal."], "caution": "Some of these results are doubtful; see the notes after them.", "structure": {"cell": {"a": 12.547}, "sites": [["Ca", "24c", 0.125, 0, 0.25], ["Ge", "24d", 0.375, 0, 0.25], ["Mo", "16a", 0, 0, 0], ["O", "96h", 0.0351, 0.0546, 0.6567]], "relaxed_in": "r²SCAN+U (U = 2.7 eV on Mo)", "starting_structure": "a calculated one from the Alexandria database"}, "values": {"magnetic_order": "antiferromagnetic", "kind_of_order_is_decided_in_this_method": true, "net_moment_μB_per_formula_unit": 0.0, "site_moments_μB": {"Mo": [1.77, -1.77]}, "list_of_orders": [{"order": "the ground state's order (spins opposed in all of the Mo–Mo pairs at 5.43 Å and none at 6.27 Å)", "energy_meV_per_magnetic_atom": -5.3}, {"order": "spins opposed in 3/4 of the Mo–Mo pairs at 5.43 Å and 1/4 at 6.27 Å", "energy_meV_per_magnetic_atom": -3.9}, {"order": "spins opposed in 5/8 of the Mo–Mo pairs at 5.43 Å and half at 6.27 Å", "energy_meV_per_magnetic_atom": -3.2}, {"order": "spins opposed in half of the Mo–Mo pairs at 5.43 Å and 2/3 at 6.27 Å", "energy_meV_per_magnetic_atom": -2.7}, {"order": "parallel spins", "energy_meV_per_magnetic_atom": 0}]}, "ground_state": {"method": "r²SCAN+U", "program": "dft", "energy_above_hull_meV_per_atom": 0}, "notes_on_the_results": {"notes": ["By their coarse meshes of k-points, the list's energies can be several meV off.", "Spins are opposed in all of the Mo–Mo pairs at 5.43 Å and in none at 6.27 Å. The spins form alternating (100) layers, 3.1 Å apart.", "This is the lowest state found from 16 collinear starts. The list's distances and energies, per Mo, are from rougher runs with fewer k-points, on the structure relaxed from parallel spins. With the full k-points, and relaxed only where that promised a gain, this state lies 5.3 meV per Mo below parallel spins. Relaxing this order promised next to no gain, so its structure is the one to which the parallel start relaxed. The list leaves out further states, from −2.6 up."]}}